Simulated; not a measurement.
{"formula": "FeRhPd2Pt2", "space_group": "Pmc2_1", "property": "magnetic moments under pressure", "method": {"name": "r²SCAN, from cells of slightly less and more volume with the shape and atoms relaxed, at 0 K", "program": "dft", "known_error": "In our tests of r²SCAN on three strongly magnetic metals, the net moment's fall with pressure was within 12% of the measured one in two of them, but three times too small in YFe₂, and in 29 crystals whose d ln m/d ln V was 1 or more, another meta-GGA found no magnetic order in half, and typically differed by a factor of two in the rest."}, "notes": ["The values leave out spin–orbit coupling.", "The remaining notes are on the crystal's structure and ground state.", "r²SCAN puts the magnetic metals Cr, Fe and Co too low in energy beside many of their compounds, so one that has been made can seem unstable, most of all where that element is among its competing phases.", "r²SCAN can give a metal moments that are too large, or that the real one lacks, and can choose the wrong order."], "structure": {"cell": {"a": 3.842, "b": 8.26, "c": 5.475}, "sites": [["Fe", "2a", 0, 0.1643, 0], ["Rh", "2b", 0.5, -0.0001, 0.2489], ["Pd", "2a", 0, 0.495, 0.9997], ["Pd", "2b", 0.5, 0.3279, 0.7513], ["Pt", "2a", 0, 0.1571, 0.4994], ["Pt", "2b", 0.5, 0.3249, 0.245]], "relaxed_in": "r²SCAN", "starting_structure": "a calculated one from the Alexandria database"}, "values": {"log_moment_slope_with_log_volume": 0.9, "hydrostatic_bulk_modulus_GPa": 220}, "ground_state": {"method": "r²SCAN", "program": "dft", "energy_above_hull_meV_per_atom": 11, "magnetic_order": "ferromagnetic"}, "notes_on_the_results": {"notes": ["With 2% less and more volume (steps of 0.02 in ln V), and the shape and atoms relaxed, in the same magnetic order, the pressure changes by +4.65 and −4.16 GPa, which is a bulk modulus of 220 GPa. Each 1% of volume changes a by 0.29%, b by 0.37% and c by 0.34%.", "The integral of the spin density's size, which is 0.91 μB per atom, changes by −1.71% when squeezed and by +1.90% when stretched, so d ln m/d ln V is 0.90. The net moment changes by −0.085 and +0.095 μB per formula unit."]}, "run_times": {"this_property": ["r²SCAN relaxation in a fixed cell, 8 runs (12 atoms, 480 k-points, spin-polarised): from 70 s to 2.6 min (both of those: 2 steps) on 16 vCPUs (Intel Xeon), summing to 16 min."]}}